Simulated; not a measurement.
{"formula": "CaLu2O4", "space_group": "Fd-3m", "property": "refractive index and optical absorption", "method": {"name": "r²SCAN by independent particles, moved to HSE06's gap, without excitons, local fields, phonons or spin–orbit coupling", "program": "dft", "known_error": "In our tests on 54 crystals with direct gaps over 1.2 eV, it missed the refractive index measured below the gap by 3% on average, while Abbe numbers were about a quarter too high, and absorption near the edge was often only half the measured."}, "notes": ["r²SCAN puts lutetium's filled 4f level too high, so it may form the valence top here or mix into it, where a real crystal's doesn't.", "The remaining notes are on the crystal's structure and ground state.", "The gap in r²SCAN is typically 20 to 30% too narrow, by our tests."], "structure": {"origin_choice": 2, "cell": {"a": 9.426}, "sites": [["Ca", "8a", 0.125, 0.125, 0.125], ["Lu", "16d", 0.5, 0.5, 0.5], ["O", "32e", 0.2638, 0.2638, 0.2638]], "relaxed_in": "r²SCAN", "starting_structure": "a calculated one from the Open Quantum Materials Database"}, "values": {"refractive_index_at_long_wavelengths": 1.86, "electronic_permittivity": 3.45, "refractive_index_at_589_nm": 1.89, "abbe_number": 44, "onset_of_direct_absorption_at_1_per_μm_eV": 5.54, "onset_above_band_gap_eV": 0.1, "onset_of_direct_absorption_at_10_per_μm_eV": 6.24, "direct_absorption_at_589_nm_per_μm": 0, "efficiency_of_an_ideal_solar_cell_0.5_μm_thick_by_direct_absorption_percent": 0.0}, "ground_state": {"method": "r²SCAN", "program": "dft", "energy_above_hull_meV_per_atom": 36, "magnetic_order": "none"}, "notes_on_the_results": {"notes": ["Every transition is moved up by 1.27 eV, which makes the least direct gap 5.52 eV, as in HSE06. The band gap in HSE06 is 5.44 eV, and without phonons nothing is absorbed between the two.", "The transition across r²SCAN's least direct gap, at Γ, is allowed: its Kane energy 2|p|²/m is 5.07 eV, as a mean over polarisations. That is summed over the 3 transitions within about 0.03 eV of the lowest.", "Up to 13 eV, the mean ε₂, smoothed, has peaks of 3.9 at 8.5 eV, 4.7 at 9.7 eV and 3.9 at 11.2 eV.", "The onsets share the error of HSE06's gap. In our tests on crystals other than halides to which it gave 4 to 6 eV, HSE06 missed 14 measured band gaps by 0.4 eV on average, nearly always too narrow, and 28 edges of absorption by as much, either way."]}, "run_times": {"this_property": ["HSE06 single point with band energies (14 atoms, 3×3×3 k-mesh, bands at 3 k-points): 19 s on 16 vCPUs (AMD EPYC).", "r²SCAN single point with independent-particle optics, 2 runs (14 atoms, 5×5×5 k-mesh): 10 s (1 k-point for the optics, 56 empty bands) and 1.9 min (75 empty bands) on 4 vCPUs (AMD EPYC).", "Together these used 13 vCPU-minutes."]}}